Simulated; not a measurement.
{"formula": "Ba2HgSbP", "space_group": "P2_1/m", "property": "relaxed structure and formation energy", "method": {"name": "r²SCAN+rVV10", "program": "our DFT code"}, "notes": ["A learned potential took the relaxation's first steps, and DFT finished it. No distortion of lower symmetry was looked for, except any that an order of spins or orbitals brings, so the crystal may be unstable against one.", "The values with spin–orbit coupling rest on a further run, with no atom moved. All the others leave it out. In our tests on six compounds, our DFT code and VASP differed by 0.01 eV per atom on average in the coupling's effect on the formation energy.", "The hull is built from a list of measured and predicted phases of these elements, in the same method. Most of those were relaxed by a learned potential and then loosely by DFT, which in a few left the potential's cell as it was.", "A label such as Ba1 counts that element's sites, in the structure's order.", "Our list of phases has no other structure of this formula, so none was compared."], "caution": "Some of these results are doubtful; see the notes after them.", "values": {"formation_energy_eV_per_atom": -1.025, "energy_above_hull_meV_per_atom": 12, "cohesive_energy_eV_per_atom": 3.33, "band_gap_eV": 0.45, "gap_is_direct": false, "least_direct_gap_eV": 0.47, "density_g_per_cm3": 5.93, "volume_Å3_per_atom": 35.19, "magnetic_order": "none", "formation_energy_with_spin_orbit_eV_per_atom": -1.044, "band_gap_with_spin_orbit_eV": 0.39, "least_direct_gap_with_spin_orbit_eV": 0.47, "dimensions_of_bonding": 3, "is_polar": false, "nearest_neighbours_Å": {"Hg–P": 2.47, "Hg–Sb": 2.84, "Ba–P": 3.04}, "neighbours": {"Ba1": "2 P at 3.17 Å (96° apart), 3 Hg (1 at 3.61 and 2 at 3.79 Å) and 3 Sb (2 at 3.69 and 1 at 3.79 Å) [1 more Sb at 4.34 Å]", "Ba2": "3 P (1 at 3.04 and 2 at 3.23 Å), 1 Hg at 3.66 Å and 2 Sb at 3.75 Å [1 more Sb at 4.16 Å]", "Hg": "1 P at 2.47 Å and 2 Sb at 2.84 Å", "Sb": "2 Hg at 2.84 Å (112° apart) and 5 Ba (2 at 3.69, 2 at 3.75 and 1 at 3.79 Å) [1 more Ba at 4.16 Å]", "P": "1 Hg at 2.47 Å and 5 Ba (1 at 3.04, 2 at 3.17 and 2 at 3.23 Å) [PHgBa₅ octahedron, angles 83 to 101°]"}, "lowest_mixture_of_other_formulas": [{"formula": "Ba3Hg4Sb2", "space_group": "C2/m", "share_of_atoms": 0.36, "formation_energy_eV_per_atom": -0.819, "structure_is_from": "Alexandria"}, {"formula": "Ba3P4", "space_group": "Fdd2", "share_of_atoms": 0.35, "formation_energy_eV_per_atom": -1.186, "structure_is_from": "the Materials Project"}, {"formula": "Ba2HgSb2", "space_group": "Pbcm", "share_of_atoms": 0.2, "formation_energy_eV_per_atom": -1.042, "structure_is_by_analogy": true}, {"formula": "Ba5Sb4", "space_group": "Cmce", "share_of_atoms": 0.09, "formation_energy_eV_per_atom": -1.316, "structure_is_from": "the Materials Project"}], "energy_above_that_mixture_meV_per_atom": 12}, "structure": {"cell": {"a": 7.942, "b": 4.709, "c": 9.798, "beta": 106.19}, "sites": [["Ba", "2e", 0.1886, 0.25, 0.3957], ["Ba", "2e", 0.2311, 0.25, 0.9714], ["Hg", "2e", 0.5169, 0.25, 0.7357], ["Sb", "2e", 0.6921, 0.25, 0.303], ["P", "2e", 0.8397, 0.25, 0.8256]], "relaxed_in": "r²SCAN+rVV10", "before_relaxation": {"source": "a calculated one from the Alexandria database", "space_group": "P2_1/m", "cell": {"a": 8.109, "b": 4.741, "c": 9.993, "beta": 106.91}, "sites": [["Ba", "2e", 0.1874, 0.25, 0.3934], ["Ba", "2e", 0.2252, 0.25, 0.97], ["Hg", "2e", 0.5122, 0.25, 0.7374], ["Sb", "2e", 0.6992, 0.25, 0.3037], ["P", "2e", 0.8348, 0.25, 0.8258]]}}, "notes_on_the_results": {"notes": ["With a gap as narrow as this crystal's, r²SCAN+rVV10 can put the wrong valley lowest, as it does in Ge.", "Through its 2 P, Ba1 shares an edge with 1 Ba, and corners with 6 Ba (Ba–P–Ba 96 to 166°). Through its 3 P, Ba2 shares edges with 3 Ba, and corners with 6 Ba (Ba–P–Ba 94 to 166°). That count leaves out Hg and Sb.", "The formation energy is relative to bcc Ba, solid Hg, rhombohedral Sb and black P (measured enthalpies usually start from red P or else from white P, which lies higher).", "No moments survive from a start with parallel spins.", "The band gap is indirect, from Γ to a point near k = (0.28, 0.5, −0.19). The least direct gap lies at Γ. Here k is in the reciprocal axes of the conventional cell.", "Spin–orbit coupling changes the gap by at most a third, and on average narrows the direct gaps by under a third of the least one, so the bands are taken not to be inverted by it.", "In r²SCAN+rVV10, a gap as narrow as this crystal's is often half the real one, or less."], "on_the_method": {"known_error": "On compounds with a large volume per atom in our tests, it missed measured formation enthalpies by 0.06 eV per atom and volumes by 1.7% on average. Its competing phases and elements may have used any of our builds. Put on one zero, their energies agreed within 0.13 meV per atom in nine of ten, but about one magnetic run in fifty ended in another state."}}, "run_times": {"relaxation_and_ground_state": ["The learned potential PET-MAD, first guess at the structure, which DFT may not use (10 atoms): 19 s on 4 vCPUs (Intel Xeon).", "Our DFT code, r²SCAN+rVV10 single point, 2 runs (10 atoms): 8 s (36 k-points) and 19 s (32 k-points, spin-polarised) on 4 vCPUs (Intel Xeon).", "Our DFT code, r²SCAN+rVV10 single point (10 atoms, 128 k-points): 6 s on 16 vCPUs (Intel Xeon).", "Our DFT code, r²SCAN+rVV10 relaxation, 2 runs (10 atoms): 9 s (120 k-points, 2 steps) and 10 s (48 k-points, 7 steps) on 16 vCPUs.", "Our DFT code, r²SCAN+rVV10 single point with band energies, 2 runs (10 atoms, 72 k-points): 5 s (bands at 15 k-points) and 10 s (bands at 119 k-points) on 16 vCPUs.", "Our DFT code, r²SCAN+rVV10 single point with band energies (10 atoms, 72 k-points, bands at 10 k-points): 14 s on 4 vCPUs (Intel Xeon).", "Our DFT code, r²SCAN+rVV10+SOC single point with band energies, 2 runs (10 atoms, 36 k-points): 12 s (bands at 14 k-points) and 20 s (with a search for the band edges over many further k-points) on 16 vCPUs (Intel Xeon).", "Together these used 23 vCPU-minutes."]}}